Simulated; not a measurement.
{"formula": "Ti6CN5", "space_group": "C2/m", "property": "phonon-limited electrical resistivity", "method": {"name": "Harmonic phonons and their coupling to the electrons by linear response in r²SCAN, without spin–orbit coupling, and then the Boltzmann equation, whose result our own script scales to the converged plasma energy", "program": "dft", "known_error": "In our tests it gave 0.35 to 1.6 times the measured resistivities of 37 compounds, and typically 0.85 times."}, "notes": ["The mesh of phonons stands for a supercell 12 Å wide. The electrons' smearing of 0.4 eV, with which the phonons were calculated, can hide a weak charge-density wave. For the sums over the Fermi surface, the phonons and their coupling were interpolated onto a much denser mesh.", "The resistivity that is given without an axis is the inverse of the conductivity's mean over directions, the mean free path is a mean too, and the plasma energy a root mean square.", "The mean free path isn't scaled to the converged plasma energy, and its convergence with the mesh for the Fermi surface wasn't checked. With an eighth of the points on the mesh for the Fermi surface, the resistivity comes out within 1%, and the wire's differs by under 1%. The full mesh's density of states is within 3% of the converged one. The phonons' own mesh wasn't refined. At q = (0, 1, 0), q = (0, 1, 0.5), q = (0.5, 0.5, 0) and q = (0.5, 0.5, −0.5) in the reciprocal axes of the cell that is given, where a distortion would double the primitive cell, the phonons are merely interpolated, so an instability there could be missed.", "In our tests on 20 superconductors, λ in r²SCAN was typically 1.5 times the value inferred from experiment."], "structure": {"cell": {"a": 5.203, "b": 9.013, "c": 5.206, "beta": 109.52}, "sites": [["Ti", "4i", 0.2461, 0, 0.7578], ["Ti", "8j", 0.2459, 0.1641, 0.2498], ["C", "2a", 0, 0, 0], ["N", "2d", 0, 0.5, 0.5], ["N", "4g", 0, 0.3331, 0], ["N", "4h", 0, 0.1661, 0.5]], "relaxed_in": "r²SCAN", "starting_structure": "a calculated one from the Alexandria database"}, "values": {"resistivity_300K_microohm_cm": 20, "principal_resistivity_300K_microohm_cm": [17, 18, 27], "directions_of_principal_resistivity": ["at 54° to c", "along b", "at 35° to a"], "resistivity_rise_300K_percent_per_K": 0.46, "resistivity_77K_microohm_cm": 1.2, "resistivity_of_8nm_wire_along_best_of_three_axes_300K_microohm_cm": 31, "current_weighted_mean_free_path_300K_nm": 5.3, "drude_lifetime_300K_fs": 8.5, "electronic_thermal_conductivity_by_wiedemann_franz_300K_W_per_m_K": 37, "plasma_energy_eV": 5.4, "principal_plasma_energy_eV": [4.4, 5.6, 6.0], "directions_of_principal_plasma_energy": ["at 35° to c", "along b", "at 54° to a"], "root_mean_square_fermi_speed_1e6_m_per_s": 0.56, "states_of_both_spins_at_fermi_level_per_eV_per_atom": 0.34, "electron_phonon_coupling_lambda": 0.52, "transport_electron_phonon_coupling": 0.63, "phonon_energy_below_which_half_of_the_transport_coupling_lies_meV": 35, "phonon_energy_below_which_half_of_the_resistivity_at_77K_lies_meV": 25}, "ground_state": {"method": "r²SCAN", "program": "dft", "energy_above_hull_meV_per_atom": 0, "magnetic_order": "none"}, "notes_on_the_results": {"notes": ["In μΩ cm, the resistivity is 1207 times the transport coupling, λ_tr, over the square of the plasma energy in eV, times 0.80 for how fully 300 K excites the phonons, and times 0.95 for the rest: the current favours the states that scatter least, and the bands change within kT of the Fermi level. The rise with temperature and the value at 77 K are by Ziman's formula, which at 77 K lay 10 to 80% above the full Boltzmann equation in our tests.", "The wire is a square one along b, the best of three directions at right angles, whose walls scatter every electron diffusely. Wires in other directions may differ: in our two tests on cubic metals, they gave up to 7% more in NiAl, and about twice as much in ReO₃."]}, "run_times": {"this_property": ["r²SCAN single point, 2 runs (12 atoms): 7 s (100 k-points) and 25 s (900 k-points) on 4 vCPUs (Intel Xeon).", "r²SCAN relaxation (12 atoms, 288 k-points, 5 steps): 3 s on one H100 GPU.", "r²SCAN relaxation (12 atoms, 900 k-points, 5 steps): 11 s on 16 vCPUs (AMD EPYC).", "r²SCAN DFPT electron–phonon coupling with its ground state, Boltzmann resistivity and Eliashberg equations (12 atoms, 486 k-points, 18-point q-mesh, 9,216-point fine k- and q-mesh): 98 min on 60 vCPUs (Intel Xeon).", "Together these used 98 vCPU-hours and 3 s of an H100."]}}